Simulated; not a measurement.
{"formula": "Mg2V2O7", "space_group": "C2/c", "property": "phonon spectrum", "method": {"name": "harmonic phonons by finite displacements in r²SCAN", "program": "The DFT code for the forces and phonopy 4.13 for the interpolation, with our own scripts for the force constants and sums", "known_error": "In our tests of r²SCAN on insulators without moments, the highest optical frequency at Γ, without any longitudinal shift, was typically 1.3% from the measured one (91 crystals) and the entropy at 298 K 1.2% (62), with nine in ten within about 6 and 4%, but one soft polar mode was 30% too low."}, "notes": ["The force constants are from frozen waves at 6 distinct wavevectors, on a superlattice that is at least 11 Å across.", "The LO–TO splitting is from Born charges and ε∞ found by perturbation theory with r²SCAN.", "The optical frequencies at Γ are without the shift of the longitudinal modes.", "The sums over the modes are given whether or not the crystal survives to each temperature, and leave out anharmonicity and thermal expansion.", "An instability between the calculated wavevectors could be missed, as could a weak one to a uniform strain.", "The Debye temperature is that of a Debye spectrum with the same mean frequency, and can lie far from the usual one, which rests on the sound waves.", "The dispersion's lines are in the reciprocal axes of the conventional cell, and run from Γ up to the wave that doubles the primitive cell. A point with * is interpolated, which is least sure for the lowest branches, and can make a real mode imaginary. At ζ = 0 the longitudinal modes have their shift for that direction.", "Wavevectors q are in the reciprocal axes of the conventional cell. After ≡ comes the shortest equivalent one.", "The remaining notes are on the crystal's structure and ground state.", "In our tests on thirteen oxides of pentavalent V, the gap in r²SCAN was from 13% narrower than the measured one to 30% wider, and more often wider."], "values": {"has_imaginary_modes": false, "highest_frequency_cm-1": 1024, "optical_frequencies_at_gamma_cm-1": [72, 74, 91, 107, 111, 127, 130, 145, 154, 186, 189, 191, 195, 219, 221, 228, 252, 262, 271, 277, 279, 283, 296, 298, 308, 311, 312, 334, 354, 365, 372, 372, 375, 383, 388, 389, 397, 405, 422, 424, 433, 439, 455, 457, 476, 481, 482, 535, 558, 717, 765, 786, 814, 850, 861, 873, 891, 902, 942, 945, 957, 965, 997], "highest_longitudinal_frequency_at_gamma_cm-1": 1024, "frequencies_at_zone_boundary_cm-1": {"q = (0, 0, 1/2)": [58, 58, 64, 64, 88, 88, 103, 103, 119, 119, 159, 159, 175, 175, 189, 189, 222, 222, 238, 238, 253, 253, 273, 273, 301, 301, 317, 317, 336, 336, 346, 346, 351, 351, 378, 378, 387, 387, 395, 395, 424, 424, 439, 439, 450, 450, 463, 463, 484, 484, 548, 548, 731, 731, 831, 831, 863, 863, 894, 894, 938, 938, 951, 951, 998, 998], "q = (1/2, 1/2, 0)": [63, 73, 79, 101, 103, 110, 110, 120, 122, 144, 150, 157, 172, 182, 183, 200, 211, 227, 233, 243, 244, 262, 267, 271, 293, 296, 305, 315, 320, 326, 328, 341, 352, 359, 370, 370, 383, 384, 394, 403, 407, 413, 424, 445, 446, 448, 465, 467, 492, 495, 535, 538, 767, 784, 798, 835, 843, 888, 891, 905, 912, 927, 958, 966, 984, 1005], "q = (1/2, 1/2, 1/2)": [64, 70, 78, 94, 101, 105, 121, 126, 127, 132, 135, 155, 172, 183, 187, 204, 221, 227, 233, 246, 250, 262, 270, 278, 291, 294, 303, 307, 314, 332, 339, 344, 347, 355, 361, 363, 384, 392, 393, 400, 415, 416, 423, 433, 443, 449, 463, 479, 480, 496, 534, 538, 757, 774, 808, 861, 869, 872, 885, 902, 905, 928, 956, 966, 981, 1008], "q = (1, 0, 0)": [66, 66, 85, 94, 111, 113, 114, 135, 135, 139, 152, 167, 184, 185, 188, 195, 211, 222, 236, 240, 248, 270, 272, 273, 274, 279, 301, 316, 324, 325, 337, 337, 352, 354, 363, 369, 370, 380, 398, 418, 422, 422, 423, 429, 436, 440, 465, 468, 475, 490, 557, 564, 748, 755, 816, 835, 840, 866, 897, 908, 918, 932, 944, 965, 981, 1003], "q = (1, 0, 1/2) ≡ (0, 1, 1/2)": [76, 76, 80, 80, 98, 98, 135, 135, 151, 151, 161, 161, 180, 180, 202, 202, 213, 213, 223, 223, 241, 241, 267, 267, 303, 303, 316, 316, 332, 332, 333, 333, 354, 354, 358, 358, 370, 370, 405, 405, 412, 412, 426, 426, 452, 452, 461, 461, 480, 480, 562, 562, 760, 760, 804, 804, 882, 882, 891, 891, 925, 925, 953, 953, 994, 994]}, "dispersion_cm-1": {"(ζ, 0, 0)": {"ζ = 0": [0, 0, 0, 72, 74, 91, 107, 111, 127, 130, 145, 154, 186, 189, 191, 202, 219, 221, 228, 252, 262, 271, 277, 279, 283, 296, 301, 308, 311, 313, 334, 365, 371, 372, 373, 375, 385, 388, 389, 397, 405, 422, 424, 433, 439, 457, 468, 476, 481, 482, 535, 558, 765, 786, 797, 850, 861, 867, 891, 902, 939, 942, 945, 957, 979, 997], "ζ = 1/2*": [48, 68, 74, 80, 88, 106, 115, 116, 126, 142, 144, 157, 173, 176, 196, 198, 211, 227, 234, 241, 245, 254, 262, 278, 295, 296, 307, 310, 312, 328, 340, 347, 353, 363, 369, 375, 378, 387, 396, 402, 414, 417, 433, 435, 441, 444, 460, 470, 488, 493, 538, 540, 764, 792, 793, 831, 873, 883, 905, 907, 916, 922, 951, 958, 988, 992], "ζ = 1": [66, 66, 85, 94, 111, 113, 114, 135, 135, 139, 152, 167, 184, 185, 188, 195, 211, 222, 236, 240, 248, 270, 272, 273, 274, 279, 301, 316, 324, 325, 337, 337, 352, 354, 363, 369, 370, 380, 398, 418, 422, 422, 423, 429, 436, 440, 465, 468, 475, 490, 557, 564, 748, 755, 816, 835, 840, 866, 897, 908, 918, 932, 944, 965, 981, 1003]}, "(0, ζ, 0)": {"ζ = 0": [0, 0, 0, 72, 74, 91, 107, 111, 127, 130, 145, 154, 186, 191, 192, 195, 221, 228, 228, 252, 262, 271, 277, 279, 283, 296, 298, 308, 311, 312, 334, 354, 365, 372, 375, 378, 383, 388, 389, 405, 411, 424, 433, 433, 440, 455, 457, 476, 482, 509, 535, 558, 717, 765, 797, 814, 861, 873, 891, 902, 903, 942, 945, 965, 997, 1024], "ζ = 1/2*": [50, 52, 69, 70, 93, 108, 130, 135, 142, 151, 154, 157, 168, 171, 182, 201, 209, 225, 238, 249, 250, 256, 265, 275, 286, 296, 308, 314, 324, 326, 333, 334, 345, 356, 365, 370, 377, 391, 406, 406, 417, 417, 430, 431, 440, 459, 463, 463, 483, 498, 552, 556, 726, 774, 804, 818, 845, 863, 895, 898, 929, 934, 954, 962, 984, 1015], "ζ = 1": [66, 66, 85, 94, 111, 113, 114, 135, 135, 139, 152, 167, 184, 185, 188, 195, 211, 222, 236, 240, 248, 270, 272, 273, 274, 279, 301, 316, 324, 325, 337, 337, 352, 354, 363, 369, 370, 380, 398, 418, 422, 422, 423, 429, 436, 440, 465, 468, 475, 490, 557, 564, 748, 755, 816, 835, 840, 866, 897, 908, 918, 932, 944, 965, 981, 1003]}, "(0, 0, ζ)": {"ζ = 0": [0, 0, 0, 72, 74, 91, 107, 111, 128, 130, 145, 154, 186, 189, 191, 196, 219, 221, 228, 252, 262, 271, 279, 280, 283, 296, 304, 308, 311, 316, 336, 365, 368, 372, 373, 375, 388, 389, 397, 405, 422, 424, 433, 437, 439, 457, 457, 476, 481, 488, 535, 558, 717, 765, 786, 850, 861, 865, 891, 902, 932, 942, 945, 957, 997, 1000], "ζ = 1/4*": [30, 38, 57, 75, 76, 82, 106, 106, 120, 136, 137, 160, 180, 187, 194, 203, 208, 223, 226, 250, 257, 257, 275, 278, 297, 302, 310, 313, 316, 324, 337, 359, 362, 368, 375, 378, 379, 389, 397, 401, 423, 426, 433, 439, 444, 454, 457, 472, 482, 486, 540, 556, 721, 749, 806, 849, 854, 870, 890, 899, 934, 941, 947, 955, 997, 999], "ζ = 1/2": [58, 58, 64, 64, 88, 88, 103, 103, 119, 119, 159, 159, 175, 175, 189, 189, 222, 222, 238, 238, 253, 253, 273, 273, 301, 301, 317, 317, 336, 336, 346, 346, 351, 351, 378, 378, 387, 387, 395, 395, 424, 424, 439, 439, 450, 450, 463, 463, 484, 484, 548, 548, 731, 731, 831, 831, 863, 863, 894, 894, 938, 938, 951, 951, 998, 998]}}, "density_of_states": {"bin_width_cm-1": 100, "percent_of_modes": [8, 16, 15, 20, 17, 3, 0, 3, 8, 9, 1]}, "mean_frequency_cm-1": 418, "mean_frequency_by_element_cm-1": {"Mg": 322, "V": 419, "O": 445}, "debye_temperature_of_the_mean_frequency_K": 801, "widest_gap_cm-1": 153, "branch_groups": [{"branches": 50, "range_cm-1": [0, 509], "kinetic_energy_percent": {"O": 61, "Mg": 24, "V": 16}}, {"branches": 2, "range_cm-1": [533, 564], "kinetic_energy_percent": {"V": 50, "O": 44}}, {"branches": 14, "range_cm-1": [717, 1024], "kinetic_energy_percent": {"O": 77, "V": 22}}], "zero_point_energy_meV_per_atom": 77.7, "vibrational_free_energy_meV_per_atom": {"50 K": 77, "100 K": 76, "200 K": 68, "298 K": 52, "600 K": -28, "1000 K": -188}, "vibrational_entropy_J_per_K_mol_atoms": {"50 K": 1.3, "100 K": 4.4, "200 K": 11.7, "298 K": 18.0, "600 K": 32.3, "1000 K": 44.2}, "isochoric_heat_capacity_J_per_K_mol_atoms": {"50 K": 2.6, "100 K": 7.1, "200 K": 14.0, "298 K": 17.8, "600 K": 22.4, "1000 K": 23.9}, "isochoric_specific_heat_at_298_K_J_per_g_K": 0.744, "mean_on_site_force_constant_N_per_m": {"Mg": 171, "V": 806, "O": 265}, "rms_displacement_along_one_axis_at_298_K_Å": {"Mg": 0.09, "V": 0.086, "O": 0.118}, "rms_displacement_along_one_axis_at_0_K_Å": {"Mg": 0.052, "V": 0.041, "O": 0.064}, "rms_displacement_by_axis_at_298_K_Å": {"Mg": {"a": 0.101, "b": 0.08, "c": 0.083}, "V": {"a": 0.091, "b": 0.09, "c": 0.073}, "O": {"a": 0.127, "b": 0.113, "c": 0.106}}}, "measured": ["Measured on Mg2V2O7 (triclinic, P-1): heat capacity 203.47 J/(mol K) (298 K).", "Measured on Mg2V2O7 (phase not stated): heat capacity 202.9 J/(mol K) (296.32 K).", "Measured on Mg2V2O7 (phase not stated): standard entropy 200 J/(mol K), or 18.182 J/(K·mol of atoms) (298 K).", "Measured on Mg2V2O7 (phase not stated): standard entropy 200.3 J/(mol K) (298 K).", "Measured on Mg2V2O7 (phase not stated): standard entropy 200 J/(mol K) (298 K)."], "structure": {"cell": {"a": 7.51, "b": 8.291, "c": 10.124, "beta": 111.64}, "sites": [["Mg", "8f", 0.1764, 0.0742, 0.4792], ["V", "8f", 0.2413, 0.2609, 0.7926], ["O", "4e", 0, 0.6781, 0.25], ["O", "8f", 0.1112, 0.094, 0.1042], ["O", "8f", 0.2203, 0.2638, 0.3628], ["O", "8f", 0.2221, 0.4105, 0.1177]], "relaxed_in": "r²SCAN", "starting_structure": "a guess, made by putting other elements into another crystal's structure, and relaxing or resizing it with learned potentials"}, "ground_state": {"method": "r²SCAN", "program": "dft", "energy_above_hull_meV_per_atom": 9, "magnetic_order": "none"}, "notes_on_the_results": {"notes": ["The zone's boundary is listed only where a wave doubles the cell. The softest mode there has 45% of its kinetic energy on O, 41% on V and 14% on Mg. O moves furthest.", "The remaining notes are on the crystal's structure and ground state.", "The crystal lies 9 meV per atom above another structure of this formula, a measured one (COD 9009746) in space group P2_1/c."]}, "run_times": {"this_property": ["r²SCAN single point (22 atoms, 4×4×4 k-mesh): 15 s on 4 vCPUs (AMD EPYC).", "r²SCAN single point, 151 runs: from 9 s (22 atoms, 4×4×4 k-mesh) to 40 s (44 atoms, 32 k-points) on 16 vCPUs, summing to 67 min.", "r²SCAN DFPT permittivity and Born charges with their ground state (22 atoms, 30 k-points, further k-points of its own for the field's response): 15 s on 16 vCPUs (AMD EPYC).", "phonopy, phonon spectrum and thermal properties from given force constants (22 atoms): 16 s on 4 vCPUs (Intel Xeon).", "phonopy, phonon density of states from given force constants (22 atoms): 5 s on 4 vCPUs (Intel Xeon).", "phonopy, phonon dispersion from given force constants (22 atoms): 2 s on 4 vCPUs (Intel Xeon).", "Together these used 18 vCPU-hours."]}}